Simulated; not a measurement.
{"title": "SiH₂Cl₂(g) → SiH₂Cl* + Cl*, at whichever two nearby dimer atoms give the lowest path (bare Ge and bare Ge) on Si(001)-2×1, with its top layer of Ge", "sort": "dissociative adsorption", "process": "epitaxy on Si from the vapour, or its doping, pretreatment or contamination", "equation": "SiH₂Cl₂(g) → SiH₂Cl* + Cl*", "surface": "Si(001)-2×1, with its top layer of Ge: rows of dimers, eight to a cell. It is clean. The site is whichever two nearby dimer atoms give the lowest path (Ge and Ge), which are bare. In the equation, * marks a group on the surface.", "molecules": ["dichlorosilane"], "series": [{"series": "dissociative adsorption, as the top layers change (reaction: SiH₂Cl₂(g) → SiH₂Cl* + Cl*; crystal: Si; face: (001)-2×1; cover of the other sites: none; site: whichever two nearby dimer atoms give the lowest path)", "what_changes": "the top layers", "here": "with its top layer of Ge, at whichever two nearby dimer atoms give the lowest path (bare Ge and bare Ge)"}, {"series": "dissociative adsorption, as the reaction changes (crystal: Si; face: (001)-2×1; cover of the other sites: none; top layers: with its top layer of Ge; at whichever two nearby dimer atoms give the lowest path (bare Ge and bare Ge))", "what_changes": "the reaction", "here": "SiH₂Cl₂(g) → SiH₂Cl* + Cl*"}], "method": {"slab": "The slab has 7 atomic layers, and was built at the bulk's r²SCAN+rVV10 lattice constants. Its lowest two layers are held, as is the underside's ending of H. The top's reconstruction and cover were chosen, and weren't tested against others. For this record DFT relaxed all but the 64 held atoms of the slab's 144 (Ge₁₆Si₉₆H₃₂), in a periodic cell of 15.37 by 15.37 Å at 90° (2.36 nm²) that is 27.5 Å high.", "dft": "Plane-wave PAW DFT in our DFT code, with a cutoff of 510 eV (around which the plane waves fade out), the single k-point (0.25, 0.25), Gaussian smearing of 0.02 eV and a dipole correction. Each gas is one molecule in a box, at the same cutoff. Structures were converged on r²SCAN+rVV10's own forces, to 0.03 eV/Å unless a doubt says otherwise, by our optimiser, in which a learned potential only chooses the next point. Each energy is then a single point with a search for lower electronic states, magnetic ones included. The values in HSE06-D3(BJ), rev-vdW-DF2 and RPBE are such single points on r²SCAN+rVV10's structures, and not those methods' own minima or saddles. RPBE has no dispersion term, so can put a state that dispersion binds, as it does a large adsorbed molecule, far too high.", "search": "Paths were searched with the potential PET-MAD (PET-MAD-S 1.6, learned from r²SCAN without spin), with D3(BJ) added. From 10 choices of reacting atoms it relaxed 80 poses with the bonds half made, tried to climb from 16 of them to saddles, and drove the bonds from 10 other starts, and found 6 paths, repeats included. The choices were of these sorts: the two halves go to the two atoms of one dimer; the two halves go to neighbouring atoms of two dimers in one row; the two halves go to facing atoms of two dimer rows; the two halves go to opposite ends of two neighbouring dimers. 4 of the lowest paths were then tried in DFT. The record gives one that runs downhill from the gas if there is one, and otherwise the lowest, preferring those without side reactions. A lower path, or another reaction altogether, may exist. Any barrier between the gas and the path's start wasn't searched for in DFT.", "zero_point_terms": "They are harmonic, from the vibrations of 13 atoms at and around the reacting bonds, with all the others held. Each is for r²SCAN+rVV10's own states, and needn't suit a method whose value is between others.", "warnings": "The optimiser's points go through the program's interface for dynamics, which can warn of a trajectory's energy whenever the search jumps to an unrelated structure. A real change of electronic state at a given structure shows against its single point, and is then listed as a doubt."}, "known_errors": ["This sort of step missed our check against measurements. Against 3 measured activation energies of hydrides' and HCl's sticking on Si(001) and Ge(001), with zero-point terms added and the lowest of our mechanisms for each, r²SCAN+rVV10 was off by 0.33 eV on average (98% of their mean size), and too low in each. On the same structures the error was 0.26 eV (77%) in HSE06-D3(BJ), 0.21 eV (62%) in rev-vdW-DF2, 0.19 eV (57%) in RPBE. An apparent activation energy of sticking is only a rough measure of the saddle's energy from the gas.", "In 94 random steps of this kind, a second search with two to four times the tries found a path more than 0.1 eV lower, or one with no barrier, in 6, where barriers averaged 1.0 eV. Six slower ones hadn't ended, and neither search can find a mechanism that wasn't among its routes.", "On our structures, mostly of non-metals, VASP's single points repeated 133 of r²SCAN+rVV10's barriers to 0.008 eV on average (1% of their mean size), and 159 reaction energies to 0.012 eV (1%). A finer k-mesh moved such values by under 0.01 eV on average (under 1%), and by 0.17 eV at most.", "Energies are electronic ones, extrapolated to no smearing, with no zero-point, thermal or entropy terms and no spin–orbit coupling. They hold for this slab and coverage, and the slab's size wasn't varied for this case."], "reacting_bonds": {"site_and_mechanism": "the two halves go to facing atoms of two dimer rows", "bonds_to_form": ["Si145–Ge10", "Cl146–Ge11"], "bonds_to_break": ["Si145–Cl146"]}, "outcome": "No barrier was found along this path. DFT followed it downhill to the reacted state. It starts 0.23 eV below the reactants apart, with the gas's nearest atom 3.2 Å from one of the surface's. The gas can also stay whole, as the adsorbed complex, and the barrier from that is unknown.", "values": [{"quantity": "barrier from the path's start to its end", "definition": "No saddle was found, in r²SCAN+rVV10. The other methods didn't test that.", "eV": {"r²SCAN+rVV10": 0.0}}, {"quantity": "adsorption energy", "definition": "The energy of the adsorbed complex less that of the reactants apart. It's negative where the gas binds, before it reacts. Only places near the reacting sites were searched.", "eV": {"r²SCAN+rVV10": -0.47, "HSE06-D3(BJ)": -0.62, "rev-vdW-DF2": -0.45, "RPBE": 0.16}, "agreement": "The slab's 3 methods with dispersion agree on the sign, and span 0.17 eV, or 36% of r²SCAN+rVV10's value. RPBE, without dispersion, has the opposite sign to r²SCAN+rVV10.", "zero_point_term_to_add_eV": {"r²SCAN+rVV10": 0.01}}, {"quantity": "reaction energy", "definition": "The energy of the path's end less that of the reactants apart. It's negative where the step releases energy. The product is the minimum in which this path ends, and may not be the lowest.", "eV": {"r²SCAN+rVV10": -1.15, "HSE06-D3(BJ)": -1.3, "rev-vdW-DF2": -0.98, "RPBE": -0.28}, "agreement": "The slab's 3 methods with dispersion agree on the sign, and span 0.32 eV, or 28% of r²SCAN+rVV10's value. RPBE, without dispersion, has the same sign as r²SCAN+rVV10.", "zero_point_term_to_add_eV": {"r²SCAN+rVV10": 0.01}}, {"quantity": "reaction energy to the lowest product found", "definition": "The same equation's energy, to the lowest product of a separate search over sites and conformers, which a learned potential proposed and DFT relaxed. No path to that product was calculated. This case's series take this value. Its route or site, before it relaxed: the two halves go to the two atoms of one dimer. In it Ge11 is bonded to Cl146, Si27, Si23 and Ge12; Ge12 is bonded to Si145, Si28, Si24 and Ge11; Si145 is bonded to H149, H148, Cl147 and Ge12; Cl146 is bonded to Ge11.", "eV": {"r²SCAN+rVV10": -1.57, "HSE06-D3(BJ)": -1.76, "rev-vdW-DF2": -1.36, "RPBE": -0.71}, "agreement": "The slab's 3 methods with dispersion agree on the sign, and span 0.40 eV, or 25% of r²SCAN+rVV10's value. RPBE, without dispersion, has the same sign as r²SCAN+rVV10."}], "notes": ["HSE06-D3(BJ)'s values are less sure, since the program warned of the adsorbed complex (dispersion reference change)."], "states": {"about": "All of these are r²SCAN+rVV10's, unless a key names another method. An atom's number is its place in the cell, and a bonded neighbour is any atom within about 1.3 times the sum of the covalent radii, which at a saddle can be a mere contact. Energies count from the surface before the step, with any arriving gas far away. Stiff vibrations are the harmonic ones above 1300 cm⁻¹, of the atoms around the reacting bonds alone. Bader's charges are left out where their basins were doubtful, and on a slab with covalent bonds between like atoms, where their signs can mislead. Löwdin's are on another scale, and are too positive by the electrons that their orbitals miss, as their mean shows. A slab's gap and edges are those of the whole thin slab at its k-points, surface states and underside included, so they aren't the material's own. Those points omit Γ, so they can overstate even the slab's gap, and serve only to compare states. Where a molecule has no bound empty level, its LUMO is a state of its box. The dipole is the whole cell's, and is positive where its positive end is on top.", "in_order": [{"state": "the surface before the step", "is": "a minimum", "bonded_neighbours_Å": {"Ge10": "Si22 2.45, Si26 2.45, Ge9 2.51", "Ge11": "Si23 2.37, Si27 2.37, Ge12 2.52"}, "loewdin_charges_e": {"Ge10": -0.15, "Ge11": 0.19, "mean of all atoms": 0.04}, "gap_eV": {"r²SCAN+rVV10": 0.88, "HSE06-D3(BJ)": 1.3}, "band_edges_from_the_vacuum_eV": {"r²SCAN+rVV10": {"highest_filled": -5.35, "lowest_empty": -4.47}, "HSE06-D3(BJ)": {"highest_filled": -5.51, "lowest_empty": -4.21}}, "dipole_e_Å": -0.07}, {"state": "the arriving gas", "is": "a molecule of SiH₂Cl₂", "lengths_Å": {"Si145–Cl146": 2.04}, "stiff_vibrations_per_cm": [2268, 2280], "bonded_neighbours_Å": {"Si145": "H148 1.47, H149 1.47, Cl146 2.04, Cl147 2.04", "Cl146": "Si145 2.04"}, "loewdin_charges_e": {"Si145": 0.97, "Cl146": -0.24, "mean of all atoms": 0.07}, "homo_lumo_gap_eV": {"r²SCAN+rVV10": 7.38, "HSE06-D3(BJ)": 8.03}}, {"state": "the adsorbed complex", "is": "a minimum off the path, the lowest that was found with the gas whole, which may lie at another site", "energy_eV": -0.47, "lengths_Å": {"Si145–Cl146": 2.07, "Cl146–Ge11": 2.94, "Si145–Ge10": 3.74}, "stiff_vibrations_per_cm": [2256, 2293], "bonded_neighbours_Å": {"Ge10": "Si22 2.45, Si26 2.45, Ge9 2.51", "Ge11": "Si27 2.37, Si23 2.38, Ge12 2.54", "Si145": "H149 1.47, H148 1.47, Cl147 2.03, Cl146 2.07", "Cl146": "Si145 2.07"}, "loewdin_charges_e": {"Ge10": -0.19, "Ge11": 0.18, "Si145": 0.92, "Cl146": -0.17, "mean of all atoms": 0.04}, "gap_eV": {"r²SCAN+rVV10": 0.89, "HSE06-D3(BJ)": 1.3}, "dipole_e_Å": 0.03}, {"state": "the path's start", "is": "no minimum, but the point from which DFT's free relaxation began, as the potential's search placed it", "energy_eV": -0.23, "lengths_Å": {"Si145–Ge10": 4.22, "Cl146–Ge11": 4.7, "Si145–Cl146": 2.04}}, {"state": "the path's end", "is": "a minimum", "energy_eV": -1.15, "lengths_Å": {"Si145–Ge10": 2.38, "Cl146–Ge11": 2.23, "Si145–Cl146": 3.8}, "stiff_vibrations_per_cm": [2216, 2268], "bonded_neighbours_Å": {"Ge10": "Si145 2.38, Si22 2.38, Si26 2.39, Ge9 2.49", "Ge11": "Cl146 2.23, Si23 2.40, Si27 2.40, Ge12 2.58", "Si145": "H149 1.47, H148 1.48, Cl147 2.08, Ge10 2.38", "Cl146": "Ge11 2.23"}, "loewdin_charges_e": {"Ge10": -0.09, "Ge11": 0.25, "Si145": 0.68, "Cl146": -0.31, "mean of all atoms": 0.04}, "gap_eV": {"r²SCAN+rVV10": 0.58, "HSE06-D3(BJ)": 0.92}, "dipole_e_Å": -0.17}]}, "structures": {"about": "Positions in Å of the reacting groups and the atoms that hold them, with the vacuum along +z. The slab is periodic in its plane, so two bonded atoms may be printed a cell apart. The minima and saddles are r²SCAN+rVV10's.", "the path's start": "Ge9 0.93 7.69 14.60; Ge10 3.31 7.69 15.41; Ge11 8.63 7.68 14.61; Ge12 11.01 7.69 15.41; Si22 3.77 5.89 13.80; Si23 7.76 5.64 13.80; Si26 3.77 9.49 13.80; Si27 7.76 9.73 13.79; Si145 5.99 7.26 18.64; Cl146 7.94 7.23 19.23; Cl147 5.20 5.38 18.68; H148 5.22 8.11 19.57; H149 5.95 7.75 17.25", "the path's end": "Ge9 0.72 7.68 14.56; Ge10 3.18 7.65 15.00; Ge11 8.44 7.68 14.95; Ge12 10.97 7.69 15.45; Si22 3.79 5.78 13.66; Si23 7.80 5.68 13.81; Si26 3.82 9.59 13.76; Si27 7.81 9.69 13.81; Si145 3.59 7.11 17.28; Cl146 7.32 7.68 16.87; Cl147 4.23 5.14 17.32; H148 2.31 7.14 18.03; H149 4.61 7.95 17.95"}, "run_times": ["relaxations with the learned potential PET-MAD and D3(BJ) (144 atoms): 23 s on 8 vCPUs (Intel Xeon).", "r²SCAN+rVV10 relaxation in our DFT code, with the learned potential PET-MAD choosing the steps, 10 runs (144 to 151 atoms): 54 to 377 s each on 16 vCPUs (AMD EPYC, Intel Xeon).", "r²SCAN+rVV10 single point in our DFT code, with a search for lower electronic states, 11 runs (144 to 149 atoms): 71 to 394 s each on 16 vCPUs (AMD EPYC).", "search for the step's paths with the learned potential PET-MAD and D3(BJ) (149 atoms): 2,029 s on 16 vCPUs (AMD EPYC).", "r²SCAN+rVV10 relaxation of a molecule in our DFT code, with the learned potential PET-MAD choosing the steps (5 atoms): 17 s on 8 vCPUs (AMD EPYC).", "r²SCAN+rVV10 single point of a molecule in our DFT code, with a search for lower electronic states (5 atoms): 21 s on 8 vCPUs (AMD EPYC).", "r²SCAN+rVV10 search for saddles and their ends in our DFT code, with the learned potential PET-MAD choosing the steps (149 atoms): 1,668 s on 16 vCPUs (AMD EPYC).", "rev-vdW-DF2 single point of a molecule in our DFT code, with a search for lower electronic states (5 atoms): 11 s on 8 vCPUs (AMD EPYC).", "RPBE single point of a molecule in our DFT code, with a search for lower electronic states (5 atoms): 7 s on 8 vCPUs (AMD EPYC).", "HSE06-D3(BJ) single point of a molecule in our DFT code, with a search for lower electronic states (5 atoms): 16 s on 8 vCPUs (AMD EPYC).", "rev-vdW-DF2 single point in our DFT code, with a search for lower electronic states, 2 runs (144 to 149 atoms): 69 to 116 s each on 16 vCPUs (AMD EPYC).", "RPBE single point in our DFT code, with a search for lower electronic states, 2 runs (144 to 149 atoms): 60 to 100 s each on 16 vCPUs (AMD EPYC).", "HSE06-D3(BJ) single point in our DFT code, with a search for lower electronic states (144 atoms): 22 s on one H200.", "rev-vdW-DF2 single points on 2 structures in our DFT code, with a search for lower electronic states (149 atoms): 160 s on 16 vCPUs (AMD EPYC).", "RPBE single points on 2 structures in our DFT code, with a search for lower electronic states (149 atoms): 124 s on 16 vCPUs (AMD EPYC).", "HSE06-D3(BJ) single points on 2 structures in our DFT code, with a search for lower electronic states (149 atoms): 46 s on one H200.", "r²SCAN+rVV10 force constants by finite differences in our DFT code, 3 runs (144 to 149 atoms): 698 to 989 s each on 16 vCPUs (AMD EPYC).", "r²SCAN+rVV10 force constants by finite differences in our DFT code (5 atoms): 58 s on 8 vCPUs (AMD EPYC).", "search for the lowest product with the learned potential PET-MAD and D3(BJ) (149 atoms): 464 s on 16 vCPUs (AMD EPYC).", "HSE06-D3(BJ) single point in our DFT code, with a search for lower electronic states (149 atoms): 876 s on 16 vCPUs (AMD EPYC)."]}